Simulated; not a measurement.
{"formula": "Mn2Pd8Ga", "space_group": "Immm", "property": "electric field gradients and quadrupole couplings", "method": {"name": "r²SCAN", "program": "our DFT code", "known_error": "In our tests on 74 crystals, none a known magnet or with a U, 83 quadrupole couplings lay typically 10% from the measured ones, but small ones can be far off, and in four salts with nearly degenerate d orbitals Fe's Mössbauer splittings were mostly 1.6 to 3 times too large."}, "notes": ["The gradients are for atoms at rest. Vzz is the tensor's principal value of largest size. A coupling is the size of eQVzz/h, for the isotope's tabulated quadrupole moment Q (Stone, IAEA, INDC(NDS)-0833, 2021). A site's number counts its element's sites in the structure's order.", "The gradients are those of the magnetic state, whose order, uneven filling of the orbitals or slight distortion can give a site a gradient or an asymmetry that the structure's symmetry forbids. Where it makes a site's atoms differ, the largest is given. An NQR line leaves out the hyperfine field of that order, which would split it.", "The remaining notes are on the crystal's structure and ground state.", "r²SCAN can give a metal moments that are too large, or that the real one lacks, and can choose the wrong order."], "caution": "Some of these results are doubtful; see the notes after them.", "structure": {"cell": {"a": 4.251, "b": 6.951, "c": 11.307}, "sites": [["Mn", "4i", 0, 0, 0.2009], ["Pd", "4g", 0, 0.1894, 0], ["Pd", "4j", 0.5, 0, 0.3573], ["Pd", "8l", 0, 0.2834, 0.3494], ["Ga", "2c", 0.5, 0.5, 0]], "relaxed_in": "r²SCAN", "starting_structure": "a calculated one from the Alexandria database"}, "values": {"sites": {"Mn": {"Vzz_1e21_V_per_m2": -0.17, "asymmetry": 0.96, "isotope": "55Mn", "quadrupole_coupling_size_MHz": 1.4, "highest_NQR_line_MHz": 0.372}, "Pd1": {"Vzz_1e21_V_per_m2": -1.55, "asymmetry": 0.08, "isotope": "105Pd", "quadrupole_coupling_size_MHz": 24.8, "highest_NQR_line_MHz": 7.42}, "Pd2": {"Vzz_1e21_V_per_m2": -4.37, "asymmetry": 0.25, "isotope": "105Pd", "quadrupole_coupling_size_MHz": 69.7, "highest_NQR_line_MHz": 20.7}, "Pd3": {"Vzz_1e21_V_per_m2": 3.26, "asymmetry": 0.66, "isotope": "105Pd", "quadrupole_coupling_size_MHz": 52.1, "highest_NQR_line_MHz": 14.6}, "Ga": {"Vzz_1e21_V_per_m2": 1.35, "asymmetry": 0.46, "Vzz_axis": "along a", "isotope": "69Ga", "quadrupole_coupling_size_MHz": 5.57, "highest_NQR_line_MHz": 2.88}}}, "ground_state": {"method": "r²SCAN", "program": "our DFT code", "energy_above_hull_meV_per_atom": 99, "magnetic_order": "antiferromagnetic"}, "notes_on_the_results": {"notes": ["By Löwdin's projections, Ga's p orbital along the axis of Vzz holds 0.71 electrons, and the two across it 0.74 each on average. These counts move charge from anions to cations, so they compare only between sites with like neighbours, and to about 0.03 electron. In our tests an imbalance of under 0.2 electron followed the gradient poorly.", "The gradient at Pd1, Pd2 and Pd3 is what is left of large parts that cancel. In our repeats of gradients over 0.3 × 10²¹ V/m² that passed our other checks, our DFT code's and VASP's sizes differed by over a quarter at 3 of 36 sites of Pd and 12 of 55 of Pt.", "At Mn, Pd1, Pd2 and Pd3, a coarser mesh of k-points may change the gradient by up to a quarter, or by 0.04 × 10²¹ V/m² where it is small.", "Where the asymmetry is near 1, Vzz's sign and axis say little."]}, "run_times": {"this_property": ["Our DFT code, r²SCAN single point with electric field gradients, 2 runs (11 atoms, spin-polarised): 78 s (540 k-points) and 3.1 min (1,215 k-points) on 16 vCPUs (Intel Xeon).", "Our DFT code, r²SCAN single point (11 atoms, 540 k-points, spin-polarised): 2.1 min on 16 vCPUs (Intel Xeon).", "Together these used 1.8 vCPU-hours."]}}